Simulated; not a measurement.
{"formula": "Ag2InGaSe4", "space_group": "I-4", "property": "dielectric response", "method": {"name": "r²SCAN perturbation theory for the field, and r²SCAN+rVV10 finite displacements for the vibrations, at 0 K", "program": "dft"}, "notes": ["In our tests on crystals that have gaps under 1.5 eV and no Pb or Bi, the electronic permittivity was up to 40% off.", "The indices and the reflectance, at normal incidence, hold well below the gap and above the vibrations, and the polarisability is by Clausius and Mossotti's relation. A single permittivity is a mean over directions, and the single index and the reflectance follow from the mean electronic permittivity. The principal indices are listed lowest first, and the birefringence is their spread.", "Tensors have x along a and y in the plane of a and b, and a Born tensor is that of the atom at its site's listed position, with a row for each direction of the field. An element's sites are numbered in the structure's order.", "The listed frequencies are harmonic, at Γ and transverse, with each degenerate set given once. Stability away from Γ wasn't calculated.", "The static permittivity is for a cell that keeps its shape, so it leaves out any part from a piezoelectric strain.", "The remaining notes are on the crystal's structure and ground state.", "r²SCAN+rVV10 puts Cu's and Ag's filled d levels too high, so such a compound's gap is typically 0.6 to 1.1 eV too narrow, and can close."], "caution": "Some of these results are doubtful; see the notes after them.", "values": {"static_permittivity": 10.9, "electronic_permittivity": 8.01, "ionic_permittivity": 2.84, "refractive_index": 2.83, "principal_refractive_indices": [2.829, 2.829, 2.834], "birefringence": 0.005, "reflectance_below_the_gap": 0.228, "electronic_polarisability_Å3_per_formula_unit": 34.8, "static_permittivity_tensor": [[10.8, 0, 0], [0, 10.8, 0], [0, 0, 11.0]], "electronic_permittivity_tensor": [[8.0, 0, 0], [0, 8.0, 0], [0, 0, 8.03]], "born_charges_e": [{"site": "Ag1", "mean": 1.21, "tensor": [[1.23, -0.11, 0], [0.11, 1.23, 0], [0, 0, 1.16]]}, {"site": "Ag2", "mean": 1.21, "tensor": [[1.31, 0.05, 0], [-0.05, 1.31, 0], [0, 0, 1.0]]}, {"site": "In", "mean": 2.9, "tensor": [[2.79, -0.28, 0], [0.28, 2.79, 0], [0, 0, 3.11]]}, {"site": "Ga", "mean": 2.68, "tensor": [[2.64, 0.39, 0], [-0.39, 2.64, 0], [0, 0, 2.75]]}, {"site": "Se", "mean": -2.0, "tensor": [[-1.78, 0.08, 0.1], [0.1, -2.21, -0.77], [0.12, -0.68, -2.01]]}], "infrared_active_frequencies_cm-1": [18, 48, 53, 70, 122, 141, 149, 159, 208, 214, 236, 241], "permittivity_that_each_adds": [0.08, 0.01, 0.02, 0.06, 0.35, 0.15, 0.39, 0.24, 0.63, 0.12, 0.32, 0.47], "other_optical_frequencies_cm-1": [153, 171, 200], "highest_polar_longitudinal_frequency_cm-1": 256}, "structure": {"cell": {"a": 6.048, "c": 11.377}, "sites": [["Ag", "2a", 0, 0, 0], ["Ag", "2c", 0, 0.5, 0.25], ["In", "2b", 0, 0, 0.5], ["Ga", "2d", 0, 0.5, 0.75], ["Se", "8g", 0.2316, 0.2643, 0.6312]], "relaxed_in": "r²SCAN+rVV10", "starting_structure": "a calculated one from the Materials Project"}, "ground_state": {"method": "r²SCAN+rVV10", "program": "dft", "energy_above_hull_meV_per_atom": 1, "magnetic_order": "none"}, "notes_on_the_results": {"notes": ["The least direct gap is only 0.61 eV in r²SCAN, whose gaps are usually too narrow, so the electronic permittivity and the figures that follow from it may be too large. In our tests r²SCAN's ε∞ was 7% above measurement in GaAs, but 29% in Cu₂O, whose band edge has d states.", "Of the 2.84 that the ions add to the mean permittivity, 0.63 comes from the vibration at 208 cm⁻¹ (kinetic energy 58% Se and 37% In), 0.47 from that at 241 cm⁻¹ (53% Ga and 47% Se) and 0.39 from that at 149 cm⁻¹ (71% Se and 19% Ag). The lowest vibration that adds 0.1 or more is at 122 cm⁻¹ (49% Ag, 25% Se, 14% Ga and 12% In), and adds 0.35. The polar vibrations' mean frequency, weighted by what each adds and taken over inverse squares, is 160 cm⁻¹. That leaves out those under 53 cm⁻¹, which together add only 0.10.", "The lowest optical vibration's kinetic energy is 64% Ag and 30% Se, and the highest one's 53% Ga and 47% Se.", "The lowest frequency is too near zero to tell whether the crystal would distort, since for such a vibration a real one under 20 cm⁻¹ can't be told from an imaginary one."], "on_the_method": {"known_error": "In our tests against measurements, in r²SCAN, electronic permittivities over 5, in transition metals' compounds, were typically 16% too high (12 crystals), and static ones under 20 in those compounds were 13% off (10, mostly measured at room temperature)."}}, "run_times": {"this_property": ["r²SCAN+rVV10 finite-difference Γ-point phonons with their ground state (8 atoms, 200 k-points): 2.6 min on 16 vCPUs (AMD EPYC).", "r²SCAN DFPT permittivity and Born charges with their ground state (8 atoms, 200 k-points, further k-points of its own for the field's response): 78 s on 16 vCPUs (AMD EPYC).", "Together these used 63 vCPU-minutes."]}}